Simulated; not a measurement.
{"defect": "a vacancy of O", "passivant": "H and F", "place": "1.2 Å into the amorphous HfO₂ from interface 1, amorphous HfO₂ under amorphous SiO₂", "stack": "amorphous HfO₂ on amorphous SiO₂", "series": ["the passivants of one O vacancy (at O222, a vacancy of O) in a stack of amorphous HfO₂ on amorphous SiO₂, by the passivant"], "model": "The clean cell has 225 atoms and is 11.0 × 11.0 Å in the plane. It repeats 12 Å of amorphous HfO₂ and 12 Å of amorphous SiO₂, with no vacuum. The periodic stack has 12 Å of amorphous HfO₂ and 12 Å of amorphous SiO₂, with two abrupt interfaces and no hydrogen. Both glasses were melted and quenched together, with walls to keep their cations from mixing, on the learned potential NEP89, and then annealed on the learned potential PET-MAD, while a restraint kept the layers from polarising along the normal. This one was chosen from 12 that r²SCAN relaxed, by their energies, gaps, built-in fields and odd coordinations. r²SCAN aged it by keeping whichever of 441 local disturbances lowered it, and relaxed its atoms and its period at a fixed area. It is one model of many possible local structures.", "method": "Plane-wave PAW DFT in our DFT code, with waves that fade out about a cutoff of 510 eV and end at 561, the one k-point (¼, ¼, ¼) and 0.01 eV of Gaussian smearing. The meta-GGA r²SCAN and the screened hybrid HSE06 each relaxed all the atoms, at a fixed lattice. The learned potential PET-MAD, which knows no charge, relaxed 34 starts of the bare defect and 150 with the passivant, and proposed their forms. Rough neutral single points, and then the relaxed states' orbitals, suggested which charges could be stable with the Fermi level between about -0.8 and 6.7 eV on HSE06's scale below. No charge past ±4 was tried, nor past ±2 in a cell that differs from the clean one only by an O atom or an added H. r²SCAN relaxed the likeliest forms, and any that were built by rule, with the charge +2, +1, 0 or −1 when bare and +2, +1, 0 or −1 with the passivant. In each charge that the bare defect or the passivated one held, it also relaxed any new form among the lowest two that another learned potential found from those forms and 32 or more distortions. For the bare and the passivated defect that search had two rounds, whose starts and forms are counted together, repeats included. The second had more and other distortions, and handed up to twice as many forms to r²SCAN. HSE06 relaxed the lowest of them, and further starts. Each charge's lowest state was then solved again with a free spin and a search for lower electronic states. A charge counts only if it stays at the defect, and its periodic images are removed by this study's own solution of Komsa and Pasquarello's model for layered dielectrics. The single points are only of the charges that HSE06 holds. So small a cell can't show a shallow level. A layer's band edges are calculated apart, in the same functional on a k-mesh, and lined up by the potential at its inner atoms. They are the bulk material's, and lack a thin layer's confinement, though a monolayer's are those of the lone sheet. A crystal's have r²SCAN's shift from spin–orbit coupling, which nothing else has, and a glass's lie in the tails of its bands. No energy has vibrations or temperature.", "known_errors": "Against 10 measured activation energies of H₂'s reaction with dangling bonds and of the H's loss, with zero-point terms, HSE06 was 0.35 eV off on average (16% of their size). That missed our marks, but beat predicting no change between like cases. The others' mean misses were: HISS 0.36 eV (17%), r²SCAN 0.39 eV (18%). At the Si and Ge of a channel, its barriers counted from H₂ in the gas were on average 0.33 eV too low (21%), and its energies to free an H atom 0.48 eV too high (18%). Some of the measured barriers count from H₂ dissolved in the oxide, which could move that first error by 0.1 eV (6%) either way. Those are all in Si, SiGe, SiC or SiO₂, and no other material's, passivant's or step's energy was checked. r²SCAN's anharmonic X–H stretches were on average 2.6% from 12 measured ones, some of them on free surfaces. That failed our check, as it did no better between like cases than predicting no change. Against 10 measured levels of dangling bonds at Si and SiC under SiO₂, HSE06 was 0.58 eV off on average (28% of the gap). That failed our check, as it did no better between like cases than predicting no change. On Si its +1/0 levels were on average 0.31 eV too low (28%), and its 0/−1 levels 0.13 eV too high (12%). On SiC those of a C adatom over a second-layer C, which may not be the measured centre, were 2.01 eV too high (62%). Against 46 measured levels of main-group defects in bulk crystals, placed in the middle of such stacks' channels, HSE06 gave a value for 43, and was 0.13 eV off on average (7% of the gap). That missed our marks, but beat predicting no change between like cases. Against 24 measured levels of transition metals placed likewise, HSE06 was 0.18 eV off on average (13% of the gap). That passed our check. Against 9 measured levels in insulators, which are less surely assigned, HSE06 gave a value for 7, and was 0.54 eV off on average (8% of the insulator's calculated gap), mostly too low. That missed our marks, but beat predicting no change between like cases. Against 36 measured valence offsets at insulators, HSE06 was 0.73 eV off on average (36% of their size), mostly too low. That missed our marks, but beat predicting no change between like cases. HSE06's isotropic hyperfine couplings were a median of 22% from 9 measured ones. That missed our marks, but beat predicting no change between like cases. This stack's HSE06 barrier for holes from amorphous HfO₂ into amorphous SiO₂, as a mean over its interfaces, is 0.37 eV (36%) under the median of 2 laboratories' measurements. A 4×4 k-mesh moved r²SCAN's formation energies of seven defects by up to 0.03 eV (about 1%) in a stack on Si that is 12 Å wide, and a Si vacancy's by 0.18 eV (about 5%) in one of 11 Å. The search for forms had one round unless the method says two, and it can miss a lower one, above all in a glass. After one round, a harder search put some charge over 0.1 eV lower in r²SCAN in 18 of 70 random defects, by 0.55 eV on average (19% of those formation energies) and up to 1.3. After two, a third round did so in 8 of 50 others, by 0.47 eV on average (23% of those formation energies) and up to 1.0. A state with fewer than two unpaired electrons had our DFT code's light search for lower electronic states, and its standard one lowered none of 180 such states. In 139 defects, VASP's r²SCAN levels on the same structures differed by 0.02 eV on average (0.8% of the first layer's HSE06 gap). In 73 cases drawn at random, a wider search from another seed found a passivated form over 0.1 eV lower in r²SCAN for 21, by up to 3.44 eV (74% of its binding energy). In 69 cases, VASP's r²SCAN binding energy on the same structures differed by 0.03 eV on average (0.5%).", "notes": ["Bare: In r²SCAN charge +2 lies 0.79 eV lower, by its relaxation alone, once the defect has moved to a site nearby, which isn't counted here.", "Bare: No vacancy was annealed. An ionic glass can close up around an ionised one, so charge +2 may reach lower forms, which would raise its levels. In two bulk cells of amorphous IGZO, anneals gained 0.5 to 0.9 eV, though much of that may have been the glass's own ageing."], "conventions": "Edges, levels and orbitals count from each functional's own valence edge of amorphous HfO₂, where that layer comes nearest to the bare defect. A built-in field makes that edge vary with depth, which moves any energy that changes the charge. A binding energy is what it takes to remove the passivant, and a reaction energy is negative where passivation gives energy off. An energy at an edge or at mid-gap has the Fermi level there in amorphous HfO₂, and each defect in its lowest held charge. Atoms keep their numbers in the clean stack, added ones follow those, and z runs across the layers. Each near atom is at its periodic image nearest the defect, so a bond may cross the cell's edge. An IAO charge is an atom's charge in our DFT code's intrinsic atomic orbitals.", "band_edges_eV": {"HSE06": {"amorphous HfO₂": {"valence": 0.0, "conduction": 5.55}, "amorphous SiO₂": {"valence": -0.81, "conduction": 6.66}}, "HISS": {"amorphous HfO₂": {"valence": 0.0, "conduction": 6.36}, "amorphous SiO₂": {"valence": -0.92, "conduction": 7.62}}, "TASK": {"amorphous HfO₂": {"valence": 0.0, "conduction": 5.32}, "amorphous SiO₂": {"valence": -0.83, "conduction": 7.67}}, "r²SCAN": {"amorphous HfO₂": {"valence": 0.0, "conduction": 4.44}, "amorphous SiO₂": {"valence": -0.73, "conduction": 5.63}}}, "binding_energy_eV": {"against a free H atom and a free F atom": {"with both in charge +2": {"HSE06": 7.91, "HISS": 8.2, "r²SCAN": 8.37}, "with both in charge +1": {"HSE06": 7.34, "HISS": 7.5, "r²SCAN": 7.67}, "with both in charge 0": {"HSE06": 9.05, "HISS": 9.26, "r²SCAN": 9.48}, "at the valence edge": {"HSE06": 7.91, "HISS": 8.2, "r²SCAN": 8.37}, "at mid-gap": {"HSE06": 7.91, "HISS": 8.2, "r²SCAN": 8.37}, "at the conduction edge": {"HSE06": 9.05, "HISS": 9.26, "r²SCAN": 9.48}}}, "reaction_energy_at_mid-gap_eV": {"exchanging atoms with H₂ molecules and F₂ molecules": {"HSE06": -4.87, "HISS": -5.29, "r²SCAN": -5.18}, "from HF": {"HSE06": -1.96, "HISS": -2.25, "r²SCAN": -2.36}}, "effect on the gap of amorphous HfO₂": {"bare, it has a deep level in the gap; with the passivant, it has a deep level in the gap": ["HSE06", "HISS", "TASK", "r²SCAN"]}, "lowest_held_charges_as_the_Fermi_level_rises_through_that_gap": {"bare": {"HSE06": ["+2", "0"], "HISS": ["+2", "0"], "TASK": ["+2", "0"], "r²SCAN": ["+2", "0"]}, "passivated": {"HSE06": ["+2", "0"], "HISS": ["+2", "0"], "TASK": ["+2", "0"], "r²SCAN": ["+2", "0"]}}, "charge_transition_levels_eV": {"bare": {"+2/+1, which are never the lowest together in HSE06": {"HSE06": 3.97, "HISS": 4.49, "TASK": 3.62, "r²SCAN": 3.05}, "+2/0": {"HSE06": 3.84, "HISS": 4.39, "TASK": 3.49, "r²SCAN": 3.01}, "+1/0, which are never the lowest together in HSE06": {"HSE06": 3.7, "HISS": 4.3, "TASK": 3.35, "r²SCAN": 2.97}}, "passivated": {"+2/+1, which are never the lowest together in HSE06": {"HSE06": 4.54, "HISS": 5.19, "TASK": 4.17, "r²SCAN": 3.75}, "+2/0": {"HSE06": 3.27, "HISS": 3.86, "TASK": 2.7, "r²SCAN": 2.45}, "+1/0, which are never the lowest together in HSE06": {"HSE06": 1.99, "HISS": 2.54, "TASK": 1.22, "r²SCAN": 1.15}}}, "agreement_of_the_functionals": {"spread_of_the_binding_energy_at_mid-gap": "0.46 eV, or 6% of HSE06's binding energy", "all_give_the_reaction_with_the_elements_one_sign": true}, "bare_at_mid-gap_in_HSE06": [{"charge": "+2", "net_spin_moment_mu_B": 0, "atoms": [{"atom": "Hf24", "bonds_angstrom": {"O72": 1.946, "O191": 2.018, "O162": 2.038, "O195": 2.071, "O80": 2.075}, "iao_charge": 1.65, "iao_charge_in_the_clean_stack": 1.61}, {"atom": "Hf40", "bonds_angstrom": {"O46": 1.954, "O207": 2.05, "O114": 2.058, "O198": 2.083, "O209": 2.088}, "iao_charge": 1.69, "iao_charge_in_the_clean_stack": 1.68}, {"atom": "Hf20", "bonds_angstrom": {"O50": 2.0, "O195": 2.068, "O91": 2.097, "O106": 2.138, "O69": 2.152, "O109": 2.165}, "iao_charge": 1.53, "iao_charge_in_the_clean_stack": 1.57}, {"atom": "Hf3", "bonds_angstrom": {"O78": 1.927, "O80": 1.997, "O120": 2.005, "O79": 2.024, "O109": 2.162}, "iao_charge": 1.51, "iao_charge_in_the_clean_stack": 1.56}, {"atom": "O114", "bonds_angstrom": {"Hf40": 2.058, "Hf36": 2.079, "Hf25": 2.21}, "bond_angles_degrees": [102.7, 106.7, 109.1], "iao_charge": -0.8, "iao_charge_in_the_clean_stack": -0.81}, {"atom": "Hf10", "bonds_angstrom": {"O179": 1.921, "O177": 2.014, "O215": 2.021, "O91": 2.035, "O195": 2.404}, "iao_charge": 1.62, "iao_charge_in_the_clean_stack": 1.6}, {"atom": "O220", "bonds_angstrom": {"Hf17": 2.006, "Hf8": 2.126, "Hf25": 2.14}, "bond_angles_degrees": [105.1, 120.3, 122.4], "iao_charge": -0.78, "iao_charge_in_the_clean_stack": -0.79}, {"atom": "Hf17", "bonds_angstrom": {"O194": 1.95, "O220": 2.006, "O219": 2.034, "O56": 2.055, "O211": 2.099}, "iao_charge": 1.57, "iao_charge_in_the_clean_stack": 1.56}], "distances_across_the_defect_angstrom": {"Hf24–Hf20": 3.66, "Hf24–Hf40": 4.73, "Hf40–Hf20": 4.83}, "new_bonds_angstrom": {"Hf14–O171": 2.52, "Hf40–O209": 2.09}, "broken_bonds_angstrom": {"Hf3–O114": 3.24, "Hf10–O220": 3.05, "Hf17–O78": 3.15, "Hf28–O89": 2.86, "Hf33–O195": 3.01, "Hf40–O50": 3.15}, "largest_move_of_a_host_atom_angstrom": {"within 5 Å": 1.16, "beyond": 0.82}, "included_correction_for_periodic_images_eV": 0.14}], "passivated_in_HSE06": [{"charge": "+2", "net_spin_moment_mu_B": 0, "atoms": [{"atom": "H226", "bonds_angstrom": {"O215": 1.006}, "iao_charge": 0.36}, {"atom": "F227", "bonds_angstrom": {"Hf24": 2.1, "Hf40": 2.216, "Hf20": 2.39}, "bond_angles_degrees": [104.0, 108.9, 135.2], "iao_charge": -0.47}, {"atom": "Hf24", "bonds_angstrom": {"O72": 1.938, "O162": 2.02, "O80": 2.037, "O191": 2.043, "F227": 2.1, "O195": 2.483}, "iao_charge": 1.66, "iao_charge_in_the_clean_stack": 1.61}, {"atom": "Hf40", "bonds_angstrom": {"O46": 1.96, "O198": 2.064, "O50": 2.078, "O114": 2.203, "F227": 2.216, "O207": 2.242}, "iao_charge": 1.72, "iao_charge_in_the_clean_stack": 1.68}, {"atom": "Hf20", "bonds_angstrom": {"O106": 2.09, "O69": 2.112, "O195": 2.113, "O109": 2.12, "O91": 2.148, "O50": 2.278, "F227": 2.39}, "iao_charge": 1.59, "iao_charge_in_the_clean_stack": 1.57}, {"atom": "Hf28", "bonds_angstrom": {"O75": 2.005, "O115": 2.026, "O216": 2.043, "O183": 2.053, "O92": 2.119, "O212": 2.361}, "iao_charge": 1.6, "iao_charge_in_the_clean_stack": 1.59}, {"atom": "O89", "bonds_angstrom": {"Hf26": 1.984, "Hf2": 2.173, "Hf31": 2.272}, "bond_angles_degrees": [88.3, 109.9, 149.4], "iao_charge": -0.77, "iao_charge_in_the_clean_stack": -0.8}, {"atom": "Hf35", "bonds_angstrom": {"O108": 1.943, "O171": 1.98, "O79": 2.008, "O160": 2.075, "O224": 2.118}, "iao_charge": 1.52, "iao_charge_in_the_clean_stack": 1.5}], "distances_across_the_defect_angstrom": {"Hf24–Hf20": 3.54, "Hf40–Hf20": 3.75, "Hf24–Hf40": 3.99}, "new_bonds_angstrom": {"Hf20–F227": 2.39, "Hf24–F227": 2.1, "Hf39–O105": 2.72, "Hf40–F227": 2.22, "O215–H226": 1.01}, "broken_bonds_angstrom": {"Hf28–O89": 2.96, "Hf35–O43": 2.97}, "largest_move_of_a_host_atom_angstrom": {"within 5 Å": 0.29, "beyond": 0.28}, "included_correction_for_periodic_images_eV": 0.13, "near_atoms_angstrom": {"F227": [-1.06, 0.45, 0.38], "O195": [0.91, -0.86, -0.82], "Hf20": [0.04, 0.84, -1.71], "Hf24": [-0.96, -1.63, 0.62], "O91": [1.73, 1.57, -0.61], "O72": [0.38, -1.67, 2.02], "O80": [-1.69, -1.83, -1.27], "Hf10": [2.87, -0.06, -0.27], "O50": [-1.27, 2.49, -0.83], "O179": [2.75, -0.68, 1.56], "Hf40": [-2.62, 1.99, 0.67], "O109": [-1.71, 0.51, -2.86], "O162": [-2.71, -1.28, 1.55], "O106": [0.78, -0.29, -3.3], "O114": [-3.64, 0.42, -0.49], "Hf33": [1.6, -2.18, -2.58], "O69": [0.71, 2.56, -2.75], "H226": [2.93, -2.52, -0.16], "O191": [-1.28, -3.64, 0.45], "O46": [-1.66, 2.75, 2.2], "O77": [0.94, -3.69, -1.17], "O215": [3.28, -2.12, -1.01], "O220": [3.68, 1.08, -2.28], "O207": [-4.1, 1.2, 2.16], "O177": [4.77, 0.59, 0.08], "O219": [3.28, -1.31, -3.51], "O198": [-4.04, 3.12, -0.31], "O79": [-4.01, -2.84, -2.16], "O171": [-2.3, -4.51, -3.51], "O224": [4.82, -3.78, -3.05], "Hf35": [-4.21, -4.03, -3.77], "Hf2": [-4.01, -1.13, -5.87], "O160": [-4.65, 4.95, -3.67], "O108": [-4.87, -2.94, -5.24], "Hf26": [4.14, -1.27, -7.72], "Hf31": [-2.9, -1.04, -8.76], "O89": [-4.9, -1.54, -7.81], "O183": [3.96, -3.02, -8.82], "O115": [-3.55, -2.91, -9.49], "O92": [-4.91, -5.07, -7.86], "O212": [3.91, -5.45, -9.42], "Hf28": [-5.33, -3.88, -9.56], "O216": [-4.33, -5.49, -10.32], "O75": [5.32, -3.16, -11.4]}}, {"charge": "+1", "net_spin_moment_mu_B": 1, "atoms": [{"atom": "H226", "bonds_angstrom": {"O215": 1.006}, "iao_charge": 0.36}, {"atom": "F227", "bonds_angstrom": {"Hf40": 2.072, "Hf24": 2.083}, "bond_angles_degrees": [143.9], "iao_charge": -0.46}, {"atom": "Hf24", "bonds_angstrom": {"O72": 1.944, "O162": 2.068, "O80": 2.068, "O191": 2.075, "F227": 2.083, "O195": 2.21}, "iao_charge": 1.64, "iao_charge_in_the_clean_stack": 1.61}, {"atom": "Hf40", "bonds_angstrom": {"O46": 1.967, "F227": 2.072, "O198": 2.092, "O50": 2.13, "O207": 2.216, "O114": 2.262}, "iao_charge": 1.73, "iao_charge_in_the_clean_stack": 1.68}, {"atom": "Hf20", "bonds_angstrom": {"O106": 2.06, "O195": 2.062, "O91": 2.118, "O69": 2.144, "O109": 2.148, "O50": 2.239}, "iao_charge": 1.53, "iao_charge_in_the_clean_stack": 1.57}, {"atom": "Hf10", "bonds_angstrom": {"O179": 1.971, "O91": 2.01, "O177": 2.059, "O215": 2.259, "O195": 2.39, "O220": 2.46}, "iao_charge": 1.43, "iao_charge_in_the_clean_stack": 1.6}, {"atom": "Hf33", "bonds_angstrom": {"O107": 2.086, "O219": 2.136, "O189": 2.143, "O106": 2.176, "O77": 2.196, "O215": 2.247, "O195": 2.426}, "iao_charge": 1.43, "iao_charge_in_the_clean_stack": 1.56}, {"atom": "Hf28", "bonds_angstrom": {"O75": 2.013, "O115": 2.024, "O216": 2.041, "O183": 2.048, "O92": 2.109, "O212": 2.381}, "iao_charge": 1.59, "iao_charge_in_the_clean_stack": 1.59}], "distances_across_the_defect_angstrom": {"Hf24–Hf20": 3.6, "Hf40–Hf20": 3.91, "Hf24–Hf40": 3.95}, "new_bonds_angstrom": {"Hf24–F227": 2.08, "Hf40–F227": 2.07, "O215–H226": 1.01}, "broken_bonds_angstrom": {"Hf28–O89": 2.89, "Hf35–O43": 2.97}, "largest_move_of_a_host_atom_angstrom": {"within 5 Å": 0.28, "beyond": 0.41}, "hirshfeld_spins": {"Hf10": 0.37, "Hf33": 0.27, "Hf20": 0.07}, "hyperfine_couplings_MHz": [{"atom": "Hf10", "isotope": "Hf-177", "isotropic": 133.0, "principal_values": [118.2, 123.4, 157.6]}, {"atom": "Hf33", "isotope": "Hf-177", "isotropic": 24.0, "principal_values": [13.7, 15.9, 42.4]}, {"atom": "O195", "isotope": "O-17", "isotropic": -24.5, "principal_values": [-33.4, -20.2, -20.1]}, {"atom": "Hf24", "isotope": "Hf-177", "isotropic": 20.7, "principal_values": [19.8, 20.2, 22.1]}], "localised_orbitals": [{"eV": 3.64, "spin": "up", "filling": 1.0, "share_on_the_near_atoms": 0.75, "largest_shares": {"Hf10": 0.31, "Hf33": 0.21, "O195": 0.07, "O106": 0.06}}], "included_correction_for_periodic_images_eV": 0.02}, {"charge": "0", "net_spin_moment_mu_B": 0, "atoms": [{"atom": "H226", "bonds_angstrom": {"Hf10": 1.829, "Hf33": 2.031}, "bond_angles_degrees": [147.8], "iao_charge": -0.29}, {"atom": "F227", "bonds_angstrom": {"Hf40": 2.06, "Hf24": 2.114}, "bond_angles_degrees": [155.3], "iao_charge": -0.47}, {"atom": "Hf24", "bonds_angstrom": {"O72": 1.954, "O191": 2.07, "O80": 2.092, "O195": 2.111, "F227": 2.114, "O162": 2.12}, "iao_charge": 1.66, "iao_charge_in_the_clean_stack": 1.61}, {"atom": "Hf40", "bonds_angstrom": {"O46": 1.953, "F227": 2.06, "O198": 2.08, "O207": 2.089, "O209": 2.279, "O50": 2.361, "O114": 2.714}, "iao_charge": 1.72, "iao_charge_in_the_clean_stack": 1.68}, {"atom": "Hf20", "bonds_angstrom": {"O195": 2.022, "O106": 2.103, "O109": 2.137, "O50": 2.144, "O69": 2.151, "O91": 2.153}, "iao_charge": 1.56, "iao_charge_in_the_clean_stack": 1.57}, {"atom": "Hf10", "bonds_angstrom": {"H226": 1.829, "O179": 1.919, "O91": 1.98, "O177": 2.058, "O195": 2.267}, "iao_charge": 1.54, "iao_charge_in_the_clean_stack": 1.6}, {"atom": "O215", "bonds_angstrom": {"Hf1": 2.024, "Hf23": 2.041, "Hf33": 2.134}, "bond_angles_degrees": [108.0, 109.7, 142.1], "iao_charge": -0.73, "iao_charge_in_the_clean_stack": -0.8}, {"atom": "Hf33", "bonds_angstrom": {"H226": 2.031, "O189": 2.045, "O107": 2.093, "O77": 2.097, "O215": 2.134, "O219": 2.15, "O106": 2.271}, "iao_charge": 1.54, "iao_charge_in_the_clean_stack": 1.56}], "distances_across_the_defect_angstrom": {"Hf24–Hf20": 3.59, "Hf24–Hf40": 4.08, "Hf40–Hf20": 4.11}, "new_bonds_angstrom": {"Hf10–H226": 1.83, "Hf23–O215": 2.04, "Hf24–F227": 2.11, "Hf33–H226": 2.03, "Hf40–O209": 2.28, "Hf40–F227": 2.06, "O44–Si136": 1.98}, "broken_bonds_angstrom": {"Hf10–O215": 3.89, "Hf33–O195": 3.22, "Hf35–O43": 3.09}, "largest_move_of_a_host_atom_angstrom": {"within 5 Å": 1.37, "beyond": 0.66}, "included_correction_for_periodic_images_eV": 0.0}], "hydrogen's_vibrations_in_r²SCAN": {"charge": "+2", "stretches_with_only_that_bond's_atoms_moving_per_cm": [{"bond": "O215–H226", "length_angstrom": 1.012, "with_H": {"harmonic": 2818, "anharmonic_fundamental": 2315}, "with_D": {"harmonic": 2052, "anharmonic_fundamental": 1798}}]}, "higher_forms_with_the_passivant": {"charge +2": {"HSE06": [{"eV_higher": 0.11, "net_spin_moment_mu_B": 0, "new_bonds_angstrom": {"Hf20–F227": 2.41, "Hf24–F227": 2.09, "Hf40–F227": 2.2, "O161–H226": 1.01}, "broken_bonds_angstrom": {"Hf28–O89": 2.93}}], "r²SCAN": [{"eV_higher": 0.11, "net_spin_moment_mu_B": 0, "new_bonds_angstrom": {"Hf20–F227": 2.38, "Hf24–F227": 2.1, "Hf40–F227": 2.2, "O161–H226": 1.01}, "broken_bonds_angstrom": {"Hf28–O89": 2.91}}, {"eV_higher": 0.28, "net_spin_moment_mu_B": 0, "new_bonds_angstrom": {"Hf20–F227": 2.38, "Hf23–O71": 2.32, "Hf24–F227": 2.09, "Hf40–F227": 2.21, "O77–H226": 0.98}, "broken_bonds_angstrom": {"Hf28–O89": 2.89}}, {"eV_higher": 0.33, "net_spin_moment_mu_B": 0, "new_bonds_angstrom": {"Hf8–O71": 2.37, "Hf10–O210": 2.42, "Hf14–O171": 2.5, "Hf19–O76": 2.48, "Hf24–F227": 2.14, "Hf35–O120": 2.7, "Hf40–O209": 2.23, "Hf40–F227": 2.1, "O44–Si136": 1.93, "O195–H226": 0.97}, "broken_bonds_angstrom": {"Hf10–O195": 3.07, "Hf28–O89": 2.91, "Hf33–O195": 3.41, "Hf35–O43": 2.97}}, {"eV_higher": 0.63, "net_spin_moment_mu_B": 0, "new_bonds_angstrom": {"Hf20–F227": 2.34, "Hf24–F227": 2.11, "Hf33–H226": 2.32, "Hf39–O105": 2.64, "Hf40–F227": 2.24, "O195–H226": 1.0}, "broken_bonds_angstrom": {"Hf28–O89": 2.97}}, {"eV_higher": 0.67, "net_spin_moment_mu_B": 0, "new_bonds_angstrom": {"Hf20–F227": 2.44, "Hf24–F227": 2.12, "Hf40–F227": 2.25, "O50–H226": 0.98}, "broken_bonds_angstrom": {"Hf28–O89": 2.91}}]}, "charge +1": {"r²SCAN": [{"eV_higher": 0.54, "net_spin_moment_mu_B": 1, "new_bonds_angstrom": {"Hf14–O171": 2.55, "Hf24–F227": 2.12, "Hf40–O209": 2.25, "Hf40–F227": 2.18, "O44–Si136": 1.92, "O50–H226": 0.97}}]}, "charge 0": {"r²SCAN": [{"eV_higher": 0.6, "net_spin_moment_mu_B": 0, "new_bonds_angstrom": {"Hf10–O72": 2.29, "Hf10–H226": 1.82, "Hf23–O215": 2.04, "Hf24–F227": 2.12, "Hf33–H226": 2.09, "Hf36–O179": 2.26, "Hf40–O209": 2.26, "Hf40–F227": 2.07, "O44–Si136": 1.97}, "broken_bonds_angstrom": {"Hf10–O215": 3.85, "Hf10–O220": 3.38, "Hf33–O195": 3.09, "Hf35–O43": 3.11}}, {"eV_higher": 2.87, "net_spin_moment_mu_B": 0, "new_bonds_angstrom": {"Hf14–O171": 2.64, "Hf24–F227": 2.09, "Hf35–O120": 2.64, "Hf40–F227": 2.04, "O215–H226": 1.01}, "broken_bonds_angstrom": {"Hf35–O43": 2.98}}, {"eV_higher": 3.34, "net_spin_moment_mu_B": 0, "new_bonds_angstrom": {"Hf14–O171": 2.54, "Hf24–F227": 2.14, "Hf40–O209": 2.28, "Hf40–F227": 2.18, "O44–Si136": 1.91, "O50–H226": 0.97}, "broken_bonds_angstrom": {"Hf33–O195": 2.95}}]}}, "charges_tried_and_not_held_with_the_passivant": {"r²SCAN": {"−1": "an electron lay in the stack's own empty states, wholly or in part"}}, "run_times": ["r²SCAN relaxation in our DFT code, 11 runs (224 to 225 atoms): 109 to 1,127 s each on 16 vCPUs (AMD EPYC, AMD EPYC 9755, Intel Xeon, Intel Xeon 6975P-C).", "search of the defect's forms with the learned potential PET-MAD, 4 runs (224 to 226 atoms): 139 to 649 s each on 16 vCPUs (AMD EPYC, Intel Xeon).", "r²SCAN single point with a search for lower states in our DFT code, 4 runs (224 to 225 atoms): 203 to 686 s each on 16 vCPUs (AMD EPYC, Intel Xeon).", "r²SCAN rough single points on the proposed forms in our DFT code, 9 runs (224 to 226 atoms): 69 to 345 s each on 16 vCPUs (AMD EPYC, AMD EPYC 9755, Intel Xeon, Intel Xeon 6975P-C).", "relaxations with a learned potential, and not DFT, 12 runs (224 to 226 atoms): 5 to 12 s each on one shared H100.", "HSE06 relaxation in our DFT code, 3 runs (224 to 225 atoms): 633 to 822 s each on 16 vCPUs (AMD EPYC, Intel Xeon).", "HSE06 single point with a search for lower states in our DFT code (225 atoms): 48 s on one H200.", "HSE06 relaxation in our DFT code, 3 runs (224 atoms): 609 to 4,253 s each on 32 vCPUs (AMD EPYC, AMD EPYC 9755, Intel Xeon).", "HSE06 single point with a search for lower states in our DFT code, 3 runs (224 atoms): 1,057 to 2,502 s each on 32 vCPUs (AMD EPYC, AMD EPYC 9755, Intel Xeon).", "HISS single point with a search for lower states in our DFT code, 6 runs (224 to 226 atoms): 61 to 74 s each on one H100.", "HISS single point with a search for lower states in our DFT code (225 atoms): 75 s on one H200.", "TASK single point with a search for lower states in our DFT code, 6 runs (224 to 226 atoms): 15 to 24 s each on one H100.", "TASK single point with a search for lower states in our DFT code (225 atoms): 191 s on 16 vCPUs (AMD EPYC).", "r²SCAN relaxation in our DFT code, 21 runs (225 to 226 atoms): 13 to 31 s each on one H100.", "r²SCAN single point with a search for lower states in our DFT code, 3 runs (226 atoms): 15 to 16 s each on one H100.", "HSE06 relaxation in our DFT code, 4 runs (226 atoms): 21 to 64 s each on one H100.", "HSE06 single point with a search for lower states in our DFT code, 3 runs (226 atoms): 48 to 50 s each on one H100.", "r²SCAN displacements of hydrogen in our DFT code (226 atoms): 515 s on 16 vCPUs (AMD EPYC 9755)."]}